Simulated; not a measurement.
{"material": "amorphous SiO₂/largely crystalline HfO₂ with an oxide layer of 50% Li and 50% U", "family": "dipole layers between amorphous silica and largely crystalline hafnia", "design": {"dopant": "Li", "codopant": "U", "share": 50}, "added_cations_1e14_per_cm2": {"Li": 3.63, "U": 3.63}, "method": "Learned potentials made this structure. NEP89 quenched the two films, and PET-MAD relaxed them, and then, with every mass set to 25 u, melted the middle of the stack at 5000 K, held it at 3200 K for 4.5 ps, cooled it to 1400 K in 9 ps and then to 100 K, and relaxed it. r²SCAN at 500 eV (PAW, Γ point, dipole correction) then relaxed it for up to 12 steps, towards 0.12 eV/Å. Atoms tagged 0 stayed where the potentials put them, and those tagged 2 moved as one body. The undoped stacks' and crystalline oxides' values were calculated beforehand in the DFT code, with the same PAW files. A threshold shift is the vacuum step of a blank, which is the same stack with a layer of HfO₂, less this stack's.", "check_against_measurements": "This method missed its check: for six elements, differences between mean shifts were 0.32 V off, where 0.25 was allowed and predicting no change gives 0.44. That supports a large change's direction, and not its size. The other quantities are unchecked. No measured shift was compared for Li. No measured shift was compared for U.", "limits": "There is no silicon channel, gate metal or fixed charge, and the layer was put at the interface by hand. The potentials have no explicit long-range electrostatics. PET-MAD's energies favour large dipoles more than r²SCAN's do, so it probably exaggerates differences between layers. The slab's free faces can set its gap. The melt's height is fixed by an assumed volume for each oxide, which the added thickness mostly repeats.", "note": "This is one small glass. Its step scatters from glass to glass by 0.6 to 1.2 V, depending on the layer, so only the mean of many is a prediction. A state's shares are as the DFT code divides it among the atoms, and another division would give other shares.", "zero_of_the_shifts": "The blank only adds HfO₂ to HfO₂, which should shift nothing, yet its vacuum step lies 0.26 ± 0.05 V from that of the stack with no layer, for an unknown cause. So the zero of these shifts is unsure by about that much, and those from the blank were mostly more negative than the measured ones.", "threshold_shift_of_all_cells_V": {"mean": -0.603, "standard_error": 0.077, "cells": 122, "mean_from_the_stack_with_no_layer": -0.338}, "r2SCAN": {"vacuum_step_hafnia_less_silica_eV": -1.211, "slab_gap_eV": 2.142, "highest_filled_state_shares": {"Si": 0.0, "O": 0.87, "Hf": 0.02, "Li": 0.01, "U": 0.09}, "lowest_empty_state_shares": {"Si": 0.0, "O": 0.08, "Hf": 0.0, "Li": 0.0, "U": 0.92}, "threshold_shift_V": -0.329, "largest_force_left_eV_per_angstrom": 0.107, "dopants": {"Li": {"effective_coordination_number": 3.69, "oxygen_bond_angstrom": 1.97, "share_of_its_oxygens_on_Si": 0.46, "share_of_its_oxygens_on_Hf": 0.23}, "U": {"effective_coordination_number": 3.96, "oxygen_bond_angstrom": 1.961, "share_of_its_oxygens_on_Si": 0.25, "share_of_its_oxygens_on_Hf": 0.31}}, "Si_O_Si_bridges": 43, "oxygens_on_one_Si": 10, "O_O_bonds": 0}, "structure_from_the_learned_potentials": {"cell_angstrom": [10.5, 10.5, 29.0], "elements": "Si O Si O O O O Si Si Si O Si Si O O O O O Si O O O Si Si O O Si O O Si Si O Si O O O O O Si O O Si O O O O O Si Si O O O O Si Si O O O O O O Si Si O O O O Si O Si O O O Hf Hf O Hf Hf O Hf Hf O O O O O O O O O Hf Hf Hf O O O O O O O Hf Hf Hf Hf O O O O Hf O O O Hf O O Hf O O O O O Hf O O O O O Hf O O O O Hf O Hf Hf Hf Hf O O O O O Hf O Li Li O Li O O O O U O O O Li O O O O O U U U", "tags": "1111100100001101100111010101011000010011100001010010110000011100101110112221112112112111112221111212111212121111121222121121221211121111121112211111111111111111111111", "positions_angstrom": [[6.383, 6.887, 9.655], [9.461, 7.4, 10.772], [1.926, 4.391, 10.637], [4.281, 1.954, 12.637], [7.388, 0.364, 9.943], [4.228, 0.771, 5.964], [3.615, 0.023, 8.319], [10.158, 6.145, 10.046], [8.544, 1.323, 6.08], [1.654, 8.799, 6.585], [7.317, 7.693, 6.062], [6.32, 3.353, 6.117], [8.785, 3.576, 10.704], [7.475, 3.138, 9.884], [10.498, 6.438, 8.506], [6.461, 6.068, 11.016], [9.106, 4.957, 9.999], [3.289, 8.769, 6.415], [4.272, 9.977, 6.934], [6.623, 8.468, 9.941], [10.498, 8.709, 12.785], [8.742, 6.883, 13.373], [1.027, 1.058, 5.796], [6.047, 3.047, 9.179], [3.034, 5.487, 7.981], [5.258, 2.13, 10.287], [7.544, 6.204, 6.704], [0.931, 5.659, 10.9], [8.376, 9.32, 7.945], [5.594, 1.562, 11.802], [7.706, 3.262, 13.512], [3.107, 3.1, 7.091], [0.102, 6.146, 6.926], [7.594, 2.522, 5.532], [7.888, 10.376, 5.665], [2.008, 3.314, 11.777], [9.104, 5.886, 6.397], [1.35, 9.315, 8.126], [0.14, 1.097, 10.637], [9.868, 10.488, 9.751], [5.716, 1.463, 15.267], [2.081, 4.222, 7.626], [1.308, 1.248, 7.401], [0.946, 4.78, 6.618], [2.177, 1.953, 5.018], [4.275, 5.402, 13.159], [8.712, 1.345, 7.725], [6.924, 9.652, 10.952], [7.343, 9.203, 6.665], [6.665, 4.953, 6.124], [6.178, 8.031, 13.952], [1.139, 9.95, 5.538], [5.744, 10.425, 11.765], [4.105, 5.56, 9.142], [8.544, 0.18, 8.849], [5.803, 9.532, 7.056], [6.145, 2.661, 7.595], [0.892, 7.412, 6.276], [7.179, 6.339, 8.283], [8.705, 3.748, 12.316], [9.952, 2.512, 10.337], [9.162, 7.991, 12.237], [2.012, 0.276, 8.513], [4.918, 3.121, 5.28], [1.578, 3.791, 9.121], [10.025, 1.533, 5.436], [1.685, 0.864, 10.022], [8.92, 7.059, 15.013], [5.255, 4.432, 9.067], [3.613, 2.255, 5.79], [4.818, 6.977, 9.115], [8.008, 9.137, 12.05], [1.979, 9.67, 22.134], [8.985, 7.999, 23.264], [0.246, 5.562, 21.656], [0.295, 6.361, 19.617], [8.985, 2.693, 21.026], [8.763, 2.696, 16.944], [8.994, 4.573, 22.161], [3.628, 5.7, 17.531], [5.466, 7.888, 19.521], [7.236, 6.754, 23.392], [3.638, 6.261, 19.627], [7.206, 1.095, 20.872], [5.483, 1.606, 22.838], [9.025, 9.887, 18.468], [5.444, 9.823, 18.588], [3.69, 8.861, 19.931], [0.242, 3.674, 20.616], [5.522, 1.83, 19.036], [3.726, 0.271, 22.671], [7.227, 0.27, 22.682], [5.482, 8.007, 23.257], [1.91, 9.895, 18.432], [3.75, 3.646, 20.642], [6.872, 2.116, 12.643], [0.252, 8.988, 20.012], [3.737, 9.193, 23.974], [4.024, 6.39, 15.71], [8.986, 1.603, 22.854], [0.197, 0.466, 18.901], [2.066, 2.532, 16.949], [3.68, 0.271, 18.957], [3.746, 5.565, 21.654], [1.66, 4.512, 17.169], [1.984, 1.607, 22.836], [7.227, 3.651, 20.641], [1.974, 7.1, 21.457], [7.434, 5.739, 17.689], [3.717, 1.094, 20.833], [9.252, 4.522, 17.66], [1.492, 1.267, 15.271], [1.991, 2.696, 21.023], [5.496, 4.579, 22.151], [6.331, 9.029, 16.422], [0.224, 0.269, 22.681], [5.476, 7.099, 21.451], [3.735, 6.752, 23.395], [4.068, 3.769, 17.447], [0.231, 9.189, 23.982], [0.098, 1.826, 17.229], [7.25, 0.291, 18.998], [7.225, 9.192, 23.982], [4.378, 9.794, 14.605], [1.995, 4.577, 22.152], [0.236, 6.748, 23.401], [2.042, 1.963, 18.983], [7.25, 5.563, 21.654], [8.852, 1.931, 19.09], [8.977, 7.116, 17.827], [3.308, 2.857, 15.013], [5.484, 9.672, 22.122], [5.484, 2.392, 17.085], [7.233, 8.87, 19.944], [0.225, 5.916, 17.494], [9.038, 8.016, 19.599], [5.492, 2.678, 21.048], [1.981, 8.002, 23.262], [7.368, 1.136, 17.081], [7.323, 6.24, 19.697], [0.247, 1.136, 20.825], [8.988, 7.096, 21.456], [8.979, 9.666, 22.136], [1.929, 7.951, 19.533], [2.004, 7.11, 17.637], [2.663, 1.57, 11.66], [2.495, 7.793, 15.744], [1.245, 9.13, 15.225], [5.096, 4.951, 11.481], [8.842, 8.66, 15.271], [6.887, 3.826, 17.236], [8.476, 2.95, 14.926], [8.412, 0.435, 14.265], [5.657, 6.247, 14.136], [3.394, 5.17, 10.548], [5.539, 6.612, 17.893], [2.35, 0.14, 13.134], [3.186, 3.738, 13.191], [6.601, 4.41, 13.876], [7.57, 6.32, 15.666], [10.273, 6.402, 15.6], [3.691, 1.154, 17.043], [0.046, 0.887, 12.239], [3.714, 0.995, 14.597], [7.152, 10.019, 15.208], [0.513, 10.325, 13.988]]}, "structure_after_r2SCAN": {"cell_angstrom": [10.5, 10.5, 29.0], "elements": "Si O Si O O O O Si Si Si O Si Si O O O O O Si O O O Si Si O O Si O O Si Si O Si O O O O O Si O O Si O O O O O Si Si O O O O Si Si O O O O O O Si Si O O O O Si O Si O O O Hf Hf O Hf Hf O Hf Hf O O O O O O O O O Hf Hf Hf O O O O O O O Hf Hf Hf Hf O O O O Hf O O O Hf O O Hf O O O O O Hf O O O O O Hf O O O O Hf O Hf Hf Hf Hf O O O O O Hf O Li Li O Li O O O O U O O O Li O O O O O U U U", "tags": "1111100100001101100111010101011000010011100001010010110000011100101110112221112112112111112221111212111212121111121222121121221211121111121112211111111111111111111111", "positions_angstrom": [[6.37, 6.878, 9.656], [9.285, 7.35, 10.583], [1.86, 4.401, 10.63], [4.246, 1.891, 12.558], [7.36, 0.365, 9.913], [4.228, 0.771, 5.964], [3.615, 0.023, 8.319], [10.072, 6.084, 9.988], [8.544, 1.323, 6.08], [1.654, 8.799, 6.585], [7.317, 7.693, 6.062], [6.32, 3.353, 6.117], [8.785, 3.518, 10.587], [7.415, 3.088, 9.882], [10.498, 6.438, 8.506], [6.352, 6.111, 11.088], [9.052, 4.878, 9.823], [3.289, 8.769, 6.415], [4.272, 9.977, 6.934], [6.611, 8.451, 9.943], [10.56, 8.577, 12.51], [8.667, 6.828, 13.115], [1.027, 1.058, 5.796], [6.001, 3.004, 9.166], [3.034, 5.487, 7.981], [5.209, 2.042, 10.223], [7.544, 6.204, 6.704], [0.784, 5.597, 10.927], [8.376, 9.32, 7.945], [5.57, 1.516, 11.747], [7.735, 3.249, 13.352], [3.107, 3.1, 7.091], [0.102, 6.146, 6.926], [7.594, 2.522, 5.532], [7.888, 10.376, 5.665], [1.983, 3.288, 11.727], [9.104, 5.886, 6.397], [1.35, 9.315, 8.126], [0.13, 1.058, 10.602], [9.853, 10.431, 9.751], [5.712, 1.247, 14.978], [2.081, 4.222, 7.626], [1.308, 1.248, 7.401], [0.946, 4.78, 6.618], [2.177, 1.953, 5.018], [4.349, 5.208, 12.96], [8.712, 1.345, 7.725], [6.92, 9.655, 10.921], [7.343, 9.203, 6.665], [6.665, 4.953, 6.124], [6.162, 8.076, 13.651], [1.139, 9.95, 5.538], [5.732, 10.378, 11.762], [4.063, 5.57, 9.165], [8.544, 0.18, 8.849], [5.803, 9.532, 7.056], [6.145, 2.661, 7.595], [0.892, 7.412, 6.276], [7.179, 6.339, 8.283], [8.756, 3.729, 12.185], [9.937, 2.452, 10.224], [9.145, 7.968, 12.048], [2.012, 0.276, 8.513], [4.918, 3.121, 5.28], [1.554, 3.806, 9.109], [10.025, 1.533, 5.436], [1.675, 0.857, 10.006], [8.926, 7.014, 14.738], [5.204, 4.403, 9.192], [3.613, 2.255, 5.79], [4.817, 6.962, 9.113], [8.058, 9.192, 11.982], [2.024, 9.685, 21.792], [9.03, 8.014, 22.922], [0.291, 5.577, 21.314], [0.352, 6.378, 19.261], [9.028, 2.712, 20.709], [8.817, 2.719, 16.743], [9.039, 4.588, 21.819], [3.706, 5.724, 17.157], [5.503, 7.898, 19.186], [7.28, 6.769, 23.05], [3.679, 6.273, 19.283], [7.241, 1.112, 20.537], [5.528, 1.622, 22.496], [9.068, 9.904, 18.131], [5.475, 9.823, 18.251], [3.727, 8.869, 19.624], [0.284, 3.689, 20.282], [5.57, 1.84, 18.698], [3.771, 0.286, 22.329], [7.272, 0.286, 22.341], [5.527, 8.022, 22.916], [1.959, 9.898, 18.098], [3.795, 3.665, 20.312], [6.875, 2.099, 12.515], [0.3, 8.997, 19.67], [3.782, 9.208, 23.632], [4.216, 6.383, 15.334], [9.03, 1.618, 22.512], [0.253, 0.453, 18.584], [2.113, 2.558, 16.673], [3.724, 0.267, 18.664], [3.79, 5.581, 21.312], [1.712, 4.521, 16.823], [2.029, 1.622, 22.494], [7.272, 3.669, 20.307], [2.019, 7.115, 21.115], [7.476, 5.744, 17.366], [3.776, 1.124, 20.508], [9.306, 4.556, 17.382], [1.517, 1.032, 15.071], [2.038, 2.717, 20.701], [5.541, 4.594, 21.809], [6.583, 8.969, 16.203], [0.269, 0.284, 22.339], [5.521, 7.114, 21.11], [3.78, 6.767, 23.053], [4.114, 3.776, 17.138], [0.276, 9.204, 23.641], [0.154, 1.854, 16.94], [7.276, 0.283, 18.681], [7.27, 9.207, 23.641], [4.146, 9.519, 14.773], [2.039, 4.592, 21.811], [0.281, 6.763, 23.059], [2.098, 1.964, 18.685], [7.295, 5.578, 21.312], [8.871, 1.936, 18.773], [9.035, 7.137, 17.468], [3.289, 2.729, 14.845], [5.529, 9.687, 21.78], [5.518, 2.392, 16.758], [7.277, 8.883, 19.609], [0.297, 5.934, 17.138], [9.083, 8.023, 19.247], [5.536, 2.697, 20.718], [2.026, 8.017, 22.921], [7.405, 1.128, 16.764], [7.389, 6.265, 19.361], [0.281, 1.148, 20.489], [9.033, 7.111, 21.114], [9.024, 9.681, 21.795], [1.983, 7.945, 19.179], [2.099, 7.114, 17.273], [2.643, 1.549, 11.574], [2.987, 8.004, 15.368], [1.28, 8.903, 14.975], [5.101, 4.697, 11.285], [8.987, 8.649, 14.899], [6.921, 3.821, 16.969], [8.503, 2.961, 14.743], [8.568, 0.497, 14.132], [5.716, 6.28, 13.646], [3.285, 5.248, 10.543], [5.583, 6.622, 17.585], [2.366, -0.05, 12.955], [3.186, 3.634, 13.144], [6.649, 4.417, 13.673], [7.549, 6.365, 15.378], [10.264, 6.297, 15.25], [3.74, 1.146, 16.787], [0.049, 0.853, 12.191], [3.647, 0.782, 14.449], [7.277, 10.035, 14.977], [0.502, 10.12, 13.831]]}, "run_times": ["melt and quench of 2 cells with the learned potential PET-MAD, 64 runs (166 atoms): 2,204 to 5,526 s each on 4 vCPUs (AMD EPYC, Intel Xeon).", "r²SCAN relaxation, 127 runs (166 atoms): 460 to 5,782 s each on 16 vCPUs (AMD EPYC, Intel Xeon).", "HSE06 single point, 4 runs (166 atoms): 668 to 1,312 s each on 16 vCPUs (AMD EPYC, Intel Xeon)."]}